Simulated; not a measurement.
{"formula": "ScSbTe3", "space_group": "Pnma", "property": "surface energy and band edges", "of": {"face": "(0 0 1)", "termination": "Te, with Sb at 0.96 Å beneath it as cut"}, "method": {"name": "r²SCAN+rVV10 on a slab, with HSE06 for the band edges that are marked so", "program": "dft", "known_error": "In our tests on ten faces, ionisation energies were on average 0.4 eV off in HSE06 and 0.8 in r²SCAN, and up to 1.1 and 1.7 too low (MgO), and seven faces' affinities 0.3 and 0.4 eV off on average, and up to 0.9 and 1.2; the surface energy is untested."}, "notes": ["Layers, chains or molecules can stay where the learned potential left them, with forces under the limit, so the outer atoms' moves are unsure.", "The cut breaks only long contacts, 4.5 Sb–Te (3.49 Å) per nm², for the two new faces together.", "The slab is bare and stoichiometric. A learned potential (PET-OMat) chose its cut and starting positions, from which r²SCAN+rVV10 relaxed it, with its middle held. A reconstruction may have been missed.", "The remaining notes are on the crystal's structure and ground state.", "Without spin–orbit coupling, a narrow gap in r²SCAN+rVV10 of a compound of Sb, Te, Hg or Tl can be too wide as well as too narrow.", "With spin–orbit coupling a gap in r²SCAN+rVV10 is usually too narrow, so it needn't be nearer the real one than the gap without."], "caution": "The crystal's structure or ground state is in some doubt; see the notes after the results.", "values": {"surface_energy_J_per_m2": 0.18, "ionisation_energy_eV": 5.11, "electron_affinity_eV": 4.25, "ionisation_energy_hse06_eV": 5.24, "electron_affinity_hse06_eV": 4.09, "gap_at_face_eV": 0.86, "tensile_surface_stress_averaged_over_directions_N_per_m": 0.3, "outer_atoms_move_out_from_slab_middle_A": {"Te": 0.06}}, "structure": {"cell": {"a": 10.54, "b": 4.187, "c": 14.708}, "sites": [["Sc", "4c", 0.1518, 0.25, 0.0357], ["Sb", "4c", 0.047, 0.25, 0.6447], ["Te", "4c", 0.1666, 0.25, 0.4688], ["Te", "4c", 0.2885, 0.25, 0.2102], ["Te", "4c", 0.4944, 0.25, 0.6212]], "relaxed_in": "r²SCAN+rVV10", "starting_structure": "a calculated one from the Alexandria database", "slab": {"atoms": 40, "thickness_A": 29.4, "surface_cell": {"a": 4.19, "b": 10.54, "gamma": 90.0}}}, "ground_state": {"method": "r²SCAN+rVV10", "program": "dft", "energy_above_hull_meV_per_atom": 21, "magnetic_order": "none"}, "notes_on_the_results": {"notes": ["The values leave out spin–orbit coupling, which takes the crystal's gap from 0.86 to 0.70 eV, and can move both band edges.", "The remaining notes are on the crystal's structure and ground state.", "The ground state's band edges weren't searched for again with spin–orbit coupling, so its gap with that may be too wide."]}, "run_times": {"this_property": ["The learned potential PET-OMat, first guess at the structure, which DFT may not use (20 atoms): 9 s on 4 vCPUs (AMD EPYC).", "The learned potential PET-OMat, screening and relaxations of candidate slabs, 3 runs (at most 128 atoms): from 64 s (1 face) to 4.5 min (14 faces) on 16 vCPUs, summing to 7.0 min.", "r²SCAN+rVV10 relaxation in a fixed cell (20 atoms, 18 k-points, cell with vacuum, 5 steps): 27 s on 16 vCPUs (AMD EPYC).", "r²SCAN+rVV10 single point, 2 runs (20 atoms): 24 s (63 k-points) and 72 s (21 k-points, cell with vacuum) on 4 vCPUs (Intel Xeon 6975P-C).", "r²SCAN+rVV10 single point (20 atoms, 429 k-points): 39 s on 16 vCPUs (AMD EPYC).", "r²SCAN+rVV10 relaxation in a fixed cell, 8 runs (cell with vacuum): from 50 s (40 atoms, 18 k-points, 6 steps) to 3.8 min (60 atoms, 18 k-points, 7 steps) on 16 vCPUs (AMD EPYC), summing to 14 min.", "r²SCAN+rVV10 single point, 13 runs: from 14 s (20 atoms, 56 k-points) to 2.5 min (60 atoms, 39 k-points, cell with vacuum) on 16 vCPUs (AMD EPYC), summing to 12 min.", "r²SCAN+rVV10 single point (20 atoms, 8 k-points, cell with vacuum): 27 s on 4 vCPUs (AMD EPYC).", "r²SCAN+rVV10 single point with band energies, 4 runs (cell with vacuum): from 72 s (40 atoms, 21 k-points, bands at 21 k-points) to 4.6 min (60 atoms, 39 k-points, bands at 15 k-points) on 16 vCPUs (AMD EPYC), summing to 10 min.", "r²SCAN+rVV10 single point with band energies, 2 runs (20 atoms, 32 k-points, bands at 1 k-point): 22 to 23 s each on 4 vCPUs (AMD EPYC).", "HSE06 single point with band energies (20 atoms, 24 k-points, bands at 5 k-points): 43 s on 32 vCPUs (Intel Xeon).", "HSE06 single point, 4 runs (cell with vacuum): from 63 s (20 atoms, 8 k-points) to 3.9 min (40 atoms, 5 k-points) on 16 vCPUs (AMD EPYC), summing to 9.5 min.", "Together these used 15 vCPU-hours.", "These runs were for 4 cuts of its faces together."]}}